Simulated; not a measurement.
{"series": "Ions by the loss of H from TiHₙCl, in the gas", "what_changes": "the number of H ligands, n", "about": "These values are gathered from the members' own records, and the series may have further members that aren't given here. A pair of members is compared in the methods that have both. The methods disagree on it if two put it in opposite orders, each by more than any stated margin, and it's otherwise too close to tell if one is within that margin. Signs are counted likewise. A percentage is null where the mean size is within the margin. Agreement between methods doesn't show that they're right.", "quantities": [{"quantity": "the threshold at 0 K of dissociative attachment, with the electron on what is lost, in eV", "methods_and_checks": ["A threshold is the least energy that an electron has to bring for the parts at rest, with no barrier or resonance calculated, and a negative one means that the step gives out energy. Single points in PySCF, in a triple-zeta basis with diffuse functions (quadruple zeta for CCSD(T)), on ωB97X-D3(BJ) structures, with a shared spin–orbit shift and, unless the value is vertical, zero-point energy. A member may never have been made. Each ion has the lowest form that any start reached. Other isomers weren't searched for, and may lie lower. Thresholds of attachment aren't checked against measurements."], "members": [{"member": "e⁻ + TiHCl → TiCl + H⁻", "ωB97M-V": 2.08, "PBE0-D3(BJ)": 2.06, "r²SCAN-D4": 2.0, "B2GP-PLYP-D3(BJ)": 2.24, "CCSD(T)": 2.16}, {"member": "e⁻ + TiH2Cl → TiHCl + H⁻", "ωB97M-V": 1.73, "PBE0-D3(BJ)": 1.82, "r²SCAN-D4": 1.86, "B2GP-PLYP-D3(BJ)": 1.93, "CCSD(T)": 1.9}, {"member": "e⁻ + TiH3Cl → TiH2Cl + H⁻", "ωB97M-V": 1.44, "PBE0-D3(BJ)": 1.58, "r²SCAN-D4": 1.74, "B2GP-PLYP-D3(BJ)": 1.74, "CCSD(T)": 1.64}], "agreement": {"margin": 0.05, "all methods": {"on_each_member's_sign": {"agree": 3, "disagree": 0}, "on_each_pair's_order": {"agree": 3, "disagree": 0}}, "PBE0-D3(BJ) against ωB97M-V": {"on_each_member's_sign": {"agree": 3, "disagree": 0}, "on_each_pair's_order": {"agree": 3, "disagree": 0}, "mean_difference": 0.07, "mean_absolute_difference_as_percent_of_the_mean_size": 4.8, "mean_absolute_difference_in_changes_between_members_as_percent_of_their_mean_size": 25.0}, "r²SCAN-D4 against ωB97M-V": {"on_each_member's_sign": {"agree": 3, "disagree": 0}, "on_each_pair's_order": {"agree": 3, "disagree": 0}, "mean_difference": 0.117, "mean_absolute_difference_as_percent_of_the_mean_size": 9.7, "mean_absolute_difference_in_changes_between_members_as_percent_of_their_mean_size": 59.4}, "B2GP-PLYP-D3(BJ) against ωB97M-V": {"on_each_member's_sign": {"agree": 3, "disagree": 0}, "on_each_pair's_order": {"agree": 3, "disagree": 0}, "mean_difference": 0.22, "mean_absolute_difference_as_percent_of_the_mean_size": 12.6, "mean_absolute_difference_in_changes_between_members_as_percent_of_their_mean_size": 21.9}, "CCSD(T) against ωB97M-V": {"on_each_member's_sign": {"agree": 3, "disagree": 0}, "on_each_pair's_order": {"agree": 3, "disagree": 0}, "mean_difference": 0.15, "mean_absolute_difference_as_percent_of_the_mean_size": 8.6, "mean_absolute_difference_in_changes_between_members_as_percent_of_their_mean_size": 18.7}}}, {"quantity": "the threshold at 0 K of dissociative ionisation, in eV", "methods_and_checks": ["A threshold is the least energy that an electron has to bring for the parts at rest, with no barrier or resonance calculated, and a negative one means that the step gives out energy. Single points in PySCF, in a triple-zeta basis with diffuse functions (quadruple zeta for CCSD(T)), on ωB97X-D3(BJ) structures, with a shared spin–orbit shift and, unless the value is vertical, zero-point energy. A member may never have been made. Each ion has the lowest form that any start reached. Other isomers weren't searched for, and may lie lower. The check that follows covers only the members that are marked as within it. On 16 measured thresholds of dissociative ionisation (of halomethanes, three hydrides and three carbonyls), ωB97M-V is off by a mean of 0.25 eV (2.1%), which passes the limit of 3% that was set beforehand, as do its trends."], "members": [{"member": "e⁻ + TiHCl → TiCl⁺ + H + 2 e⁻", "ωB97M-V": 9.76, "PBE0-D3(BJ)": 9.7, "r²SCAN-D4": 9.86, "B2GP-PLYP-D3(BJ)": 9.71, "CCSD(T)": 9.89}, {"member": "e⁻ + TiH2Cl → TiHCl⁺ + H + 2 e⁻", "ωB97M-V": 10.31, "PBE0-D3(BJ)": 10.19, "r²SCAN-D4": 10.27, "B2GP-PLYP-D3(BJ)": 10.26, "CCSD(T)": 10.4}, {"member": "e⁻ + TiH3Cl → TiH2Cl⁺ (rearranged) + H + 2 e⁻", "note": "TiH2Cl⁺ has 1 new H–H contact at a bonding distance (0.77 Å). So this value isn't comparable with an intact ion's.", "ωB97M-V": 9.61, "PBE0-D3(BJ)": 9.54, "r²SCAN-D4": 9.93, "B2GP-PLYP-D3(BJ)": 9.62, "CCSD(T)": 9.96}], "agreement": {"margin": 0.05, "all methods": {"on_each_member's_sign": {"agree": 3, "disagree": 0}, "on_each_pair's_order": {"agree": 2, "disagree": 1}}, "PBE0-D3(BJ) against ωB97M-V": {"on_each_member's_sign": {"agree": 3, "disagree": 0}, "on_each_pair's_order": {"agree": 3, "disagree": 0}, "mean_difference": -0.0833, "mean_absolute_difference_as_percent_of_the_mean_size": 0.8, "mean_absolute_difference_in_changes_between_members_as_percent_of_their_mean_size": 8.6}, "r²SCAN-D4 against ωB97M-V": {"on_each_member's_sign": {"agree": 3, "disagree": 0}, "on_each_pair's_order": {"agree": 2, "disagree": 1}, "mean_difference": 0.127, "mean_absolute_difference_as_percent_of_the_mean_size": 1.5, "mean_absolute_difference_in_changes_between_members_as_percent_of_their_mean_size": 51.4}, "B2GP-PLYP-D3(BJ) against ωB97M-V": {"on_each_member's_sign": {"agree": 3, "disagree": 0}, "on_each_pair's_order": {"agree": 3, "disagree": 0}, "mean_difference": -0.03, "mean_absolute_difference_as_percent_of_the_mean_size": 0.4, "mean_absolute_difference_in_changes_between_members_as_percent_of_their_mean_size": 8.6}, "CCSD(T) against ωB97M-V": {"on_each_member's_sign": {"agree": 3, "disagree": 0}, "on_each_pair's_order": {"agree": 2, "disagree": 1}, "mean_difference": 0.19, "mean_absolute_difference_as_percent_of_the_mean_size": 1.9, "mean_absolute_difference_in_changes_between_members_as_percent_of_their_mean_size": 37.1}}}, {"quantity": "the threshold at 0 K of dissociative attachment, with the electron on what remains, in eV", "methods_and_checks": ["A threshold is the least energy that an electron has to bring for the parts at rest, with no barrier or resonance calculated, and a negative one means that the step gives out energy. Single points in PySCF, in a triple-zeta basis with diffuse functions (quadruple zeta for CCSD(T)), on ωB97X-D3(BJ) structures, with a shared spin–orbit shift and, unless the value is vertical, zero-point energy. A member may never have been made. Each ion has the lowest form that any start reached. Other isomers weren't searched for, and may lie lower. Thresholds of attachment aren't checked against measurements."], "members": [{"member": "e⁻ + TiHCl → TiCl⁻ + H", "ωB97M-V": 1.68, "PBE0-D3(BJ)": 1.67, "r²SCAN-D4": 1.8, "B2GP-PLYP-D3(BJ)": 1.61, "CCSD(T)": 1.6}, {"member": "e⁻ + TiH2Cl → TiHCl⁻ + H", "note": "The methods disagree on the spin of TiHCl⁻: the doublet is lower in ωB97M-V, by up to 0.10 eV. The relaxed TiHCl⁻ is taken as the quartet in every method.", "ωB97M-V": 1.58, "PBE0-D3(BJ)": 1.39, "r²SCAN-D4": 1.46, "B2GP-PLYP-D3(BJ)": 1.61}, {"member": "e⁻ + TiH3Cl → TiH2Cl⁻ + H", "ωB97M-V": 0.6, "PBE0-D3(BJ)": 0.6, "r²SCAN-D4": 0.92, "B2GP-PLYP-D3(BJ)": 0.78, "CCSD(T)": 0.9}]}]}